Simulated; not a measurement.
{"formula": "CsBi2", "space_group": "Fd-3m", "property": "sound speeds, the Debye temperature, and rough estimates of the thermal conductivity", "method": {"name": "Christoffel's equation for sound, starting from the crystal as relaxed in MS2", "program": "VASP 6.6.1", "run_in": "MS2", "by_quantity": ["Debye temperature, longitudinal speed of sound, transverse speed of sound: MS2, from the elastic constants"], "in_general": "The elastic constants, from strained cells in the ground state's own method, give the speeds and the Debye temperature. Cahill's model gives the conductivity of a glass, and Slack's formula a rough one for the crystal, with no scattering calculated and the anharmonicity guessed from Poisson's ratio. In our test on 51 measured crystals, with r²SCAN's elastic constants, Slack's was typically off by a factor of 2.6, either way. The ground state's own program gives the stresses. Our own scripts fit the elastic constants to them, and apply the published formulas."}, "structure": {"origin_choice": 2, "cell": {"a": 9.636}, "sites": [["Cs", "8a", 0.125, 0.125, 0.125], ["Bi", "16d", 0.5, 0.5, 0.5]], "relaxed_in": "MS2", "starting_structure": "a calculated one from the Materials Project"}, "values": {"longitudinal_sound_speed_of_a_polycrystal_in_km/s": 2.44, "shear_sound_speed_of_a_polycrystal_in_km/s": 1.24, "Debye_mean_of_the_sound_speeds_in_km/s": 1.39, "highest_sound_speed_in_any_direction_in_km/s": 2.52, "lowest_sound_speed_in_any_direction_in_km/s": 1.17, "acoustic_impedance_of_a_polycrystal_in_MRayl": 20.0, "Debye_temperature_from_the_elastic_constants_in_K": 123, "least_lattice_thermal_conductivity_at_300_K_by_Cahill's_model_in_W/(m_K)": 0.24, "lattice_thermal_conductivity_at_300_K_by_Slack's_formula_in_W/(m_K)": null}, "notes_on_the_results": {"notes": ["Sound, from the elastic constants by VASP's MS2: in a polycrystal 2.44 km/s lengthwise and 1.24 in shear, from a bulk modulus of 32.0 GPa, a shear modulus of 12.5 GPa and a density of 8.18 g/cm³. Its acoustic impedance is 20.0 MRayl.", "The three waves' speeds in km/s are 2.52, 1.17 and 1.17 along a. Over all directions they range from 1.17 to 2.52.", "Debye temperature: 123 K, from a mean speed of 1.39 km/s, which is over the single crystal's directions and weights the slowest waves most.", "Cahill's model gives 0.24 W/(m K) at 300 K for the conductivity that its lattice would have as a glass, which is roughly the least that it could have.", "In MS2 it is a metal, whose electrons carry and scatter heat, so Slack's estimate is left out."]}, "run_times": {"this_calculation": ["The learned potential PET-OMat, finite-difference Hessian to precondition DFT's relaxation, 2 runs (6 atoms): 8 s each on 4 vCPUs (Intel Xeon).", "VASP, MS2 relaxation in a fixed cell for the elastic constants, 2 runs (6 atoms, 10×10×10 k-mesh, 2 steps): 4.2 to 4.6 min each on 32 vCPUs (Intel Xeon).", "Together these used 4.7 vCPU-hours."]}}